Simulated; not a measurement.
{"formula": "HfO2", "space_group": "P2_1/c", "property": "point defect", "of": {"defect": "La on Hf's site"}, "method": {"name": "HSE06 supercell at one k-point, with the atoms relaxed from where r²SCAN left them after a search in PBEsol, and corrected for its size, with r²SCAN's changes of energy in a larger supercell of 144 atoms", "program": "VASP 6.6.1, with our DFT code for the band gap and the permittivities, and pydefect 0.10.1 for the correction", "known_error": "Only two deep acceptors' levels were checked, which were 0.06 and 0.13 eV deeper than measured; it binds localised holes less deeply than our study in r²SCAN, by up to 2 eV in the widest gaps; those tests had no larger supercell and no relaxation in the hybrid. This method failed a later check on impurities of many sorts, though it would have passed without the cases in Ge. It missed 11 of 52 measured levels, and we allowed at most a fifth. With each missed one put at a band edge, it was off by 17% of the gap on average, and a guess of mid-gap by 24%. That leaves out 54 more, which it hadn't settled or hadn't been run for. Of the 33 in hosts other than Ge it missed 2, and was off by 9%, against that guess's 24%."}, "notes": ["Charges from +1 to −1 were calculated, in a supercell of 72 atoms whose images lie 9.5 Å apart. There, at one mean-value k-point, away from Γ, VASP relaxed 26 defect structures with PBEsol, and then, with r²SCAN, the best at each charge that the defect held. A relaxation stops, often at its first step in the second functional, once it is predicted to gain under 4 meV more in the first or 8 meV in the second, and that gain is counted. One that runs out of steps may have up to 50 meV left. The size correction (after Kumagai and Oba) uses a static permittivity of 15 to 20 by axis.", "Where La has a partly filled d or f shell, its levels are less sure, since its starting structures and spins are r²SCAN's, and a hybrid too can misplace such a shell.", "This La has no valence electron left to give once the defect's charge is −1, so at +1 the further holes are on the host's atoms, some of which may have formed a new bond. Only the nearest neighbours are listed, so longer bonds may be left out.", "The remaining notes are on the crystal's structure and ground state.", "The gap in r²SCAN is typically 20 to 30% too narrow, by our tests."], "caution": "Some of these results are doubtful; see the notes after them.", "structure": {"cell": {"a": 5.115, "b": 5.181, "c": 5.296, "beta": 99.48}, "sites": [["Hf", "4e", 0.2238, 0.0419, 0.2918], ["O", "4e", 0.0519, 0.7424, 0.5216], ["O", "4e", 0.4302, 0.1667, 0.6556]], "relaxed_in": "r²SCAN", "starting_structure": "a measured one from the Crystallography Open Database"}, "values": {"host_band_gap_eV": 5.72, "stable_charges": [1, -1], "transition_levels": [{"charges": "+1/-1", "above_valence_band_eV": 0.79, "below_conduction_band_eV": 4.92}]}, "ground_state": {"method": "r²SCAN", "program": "our DFT code", "energy_above_hull_meV_per_atom": 0, "magnetic_order": "none"}, "notes_on_the_results": {"notes": ["VASP then relaxed the perfect cell and three of the defect's structures in HSE06, on the same lattice. The perfect cell's atoms moved by up to 0.01 Å, which gained 0.02 eV, and the defect's structures were given the same moves beforehand. The valence-band top is the perfect cell's highest level, moved by r²SCAN's step from its k-point to the true top. The gap of 5.72 eV is HSE06's by our DFT code on r²SCAN's structure, plus the 0.03 eV by which relaxing widened it at the cell's k-point. These values leave out spin–orbit coupling, which hardly changes the ground state's gap.", "With r²SCAN, VASP also relaxed the states that are stable or nearly so in a larger supercell, of 144 atoms whose images lie 12.4 Å apart, and corrected them likewise. That changed their energies by +0.05 eV at +1, −0.05 eV at 0 and −0.08 eV at −1. HSE06 wasn't run in that cell, and its energies at those charges are given the same changes.", "As the Fermi level rises through the gap, the defect's charge goes from +1 to −1. (+1/−1) lies 0.79 eV above the valence-band top and 4.92 eV below the conduction-band bottom. It takes more than one electron at once (negative U), and there the charge 0 lies 0.30 eV higher.", "Counting from the valence-band top, the study from r²SCAN's energies, in HSE06's gap of 5.69 eV on r²SCAN's structure, has (+1/0) unsettled at 0.54 eV; (0/−1) at 0.79 eV. That study's energy at a charge of 0 isn't plain r²SCAN's, whose self-interaction tends to spread a carrier. The trapped hole's energy is taken from its orbital, as calculated in the same structure without that carrier.", "At a charge of −1, it has 7 O at 2.24 to 2.44 Å, where Hf had 7 O at 2.04 to 2.25 Å. At a charge of +1, it has 7 O at 2.23 to 2.45 Å, where Hf had 7 O at 2.04 to 2.25 Å, and one O atom has moved 1.5 Å off its site.", "The defect's own relaxation in HSE06 gained 0.04 eV at +1, 0.01 eV at 0 and 0.01 eV at −1. With self-interaction taken out, the study in r²SCAN traps a hole 0.79 eV from the valence-band top, at a charge of 0. Methods can differ by half an eV or more on such a carrier, even on one structure.", "The following capture's numbers are only for information, and aren't settled, since one of its two states isn't counted as stable. At a charge of 0 the defect can capture an electron from the conduction-band bottom, which frees 5.22 eV. The atoms then move, by 2.8 amu^½ Å in mass-weighted distance, and give 1.36 eV to phonons, so the emission peaks at 3.86 eV. Of that relaxation, 0.33 eV is the correction for the cell's size, mostly for the ions' polarisation beyond it. The motion and its forces are only those within the cell. By the forces that set off that motion, the phonons' mean energy is 55 meV, and so the Huang–Rhys factor is 25. That makes the band 0.64 eV wide at half its height in the cold, and 0.72 eV at 300 K. The two states' parabolas cross 2.7 eV up, which is the classical barrier to capture without light. Any error in HSE06's gap passes into these energies. This capture is at the level (0/−1), 0.49 eV above the valence-band top and 5.22 eV below the conduction-band bottom. That isn't among the levels above, since the state at a charge of 0 misses being stable by 0.30 eV where it comes nearest. In that state, with one unpaired electron and 82% of the atoms' spin on two O, it has 7 O at 2.23 to 2.42 Å, where Hf had 7 O at 2.04 to 2.25 Å.", "HSE06 often makes so wide a gap too narrow, by a few tenths of an eV or, in the widest, by over 2 eV, so levels may lie further from one edge or both than is given, and one just inside the true gap may be missed."]}, "run_times": {"this_property": ["Our DFT code, r²SCAN single point (12 atoms, 72 k-points): 15 s on 4 vCPUs (Intel Xeon).", "Our DFT code, HSE06 single point with band energies (12 atoms, 40 k-points, bands at 5 k-points): 63 s on 16 vCPUs (Intel Xeon).", "Our DFT code, r²SCAN single point with band energies (12 atoms, 126 k-points, bands at 4 k-points): 15 s on 4 vCPUs (Intel Xeon).", "Our DFT code, r²SCAN DFPT Γ-point phonons, permittivity and Born charges with their ground state (12 atoms, 72 k-points, further k-points of its own for the field's response): 29 s on 16 vCPUs (Intel Xeon).", "pydefect, finite-size charge corrections, 39 runs: 1 to 3 s each on 4 vCPUs (AMD EPYC), summing to 94 s.", "Its runs, timed or not, include those on the perfect crystal, and the semilocal search for the defect's structures."]}}